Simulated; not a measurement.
{"formula": "LuCu3Fe4O12", "space_group": "Im-3", "property": "magnetic ground state among collinear orders", "method": {"name": "r²SCAN+U (U = 2.5 eV on Fe)", "program": "dft", "known_error": "On oxides and halides with a U in our tests, it told rightly whether a magnet has a net moment or is an antiferromagnet in 158 of 184, missed measured ordered moments by 0.3 μB on average, and gave an order to 10 of 11 that really have none. Its competing phases and elements may have used one too. Put on one zero, their energies agreed within 0.13 meV per atom in nine of ten, but about one magnetic run in fifty ended in another state."}, "notes": ["The moments are spins alone, and a site's is that within a sphere whose radius is about 0.4 of its atom's shortest bond.", "The measured crystal that matches it was made under high pressure, and may be only metastable at normal pressure.", "r²SCAN binds monovalent Cu in oxides too weakly against divalent Cu and the metal, by about 0.1 eV for each Cu atom in our test against measurement. So it makes Cu₂O unstable against CuO and Cu, though the real one is stable.", "In our tests on oxides, the gap in r²SCAN with a U missed measured ones by 0.5 eV on average, and was about as often too wide as too narrow."], "caution": "Some of these results are doubtful; see the notes after them.", "values": {"magnetic_order": "antiferromagnetic", "kind_of_order_is_decided_in_this_method": true, "net_moment_μB_per_formula_unit": 0.0, "site_moments_μB": {"Fe": [3.9, -3.9]}, "list_of_orders": [{"order": "the ground state's order (spins opposed in all of the Fe–Fe pairs at 3.68 Å and none at 5.20 Å)", "energy_meV_per_magnetic_atom": -199}, {"order": "spins opposed in 2/3 of the Fe–Fe pairs at 3.68 Å and 2/3 at 5.20 Å", "energy_meV_per_magnetic_atom": -140}, {"order": "spins opposed in 1/3 of the Fe–Fe pairs at 3.68 Å and half at 5.20 Å", "energy_meV_per_magnetic_atom": -71}, {"order": "spins opposed in 1/3 of the Fe–Fe pairs at 3.68 Å and 2/3 at 5.20 Å", "energy_meV_per_magnetic_atom": -71}, {"order": "parallel spins", "energy_meV_per_magnetic_atom": 0}]}, "structure": {"cell": {"a": 7.351}, "sites": [["Lu", "2a", 0, 0, 0], ["Cu", "6b", 0, 0.5, 0.5], ["Fe", "8c", 0.25, 0.25, 0.25], ["O", "24g", 0, 0.1642, 0.3074]], "relaxed_in": "r²SCAN+U (U = 2.5 eV on Fe)", "starting_structure": "a measured one from the Crystallography Open Database"}, "ground_state": {"method": "r²SCAN+U", "program": "dft", "energy_above_hull_meV_per_atom": 43}, "notes_on_the_results": {"notes": ["By their coarse meshes of k-points, the list's energies can be several meV off.", "Spins are opposed in all of the Fe–Fe pairs at 3.68 Å and in none at 5.20 Å. The spins form alternating (111) layers, 2.1 Å apart.", "This is the lowest state found from nine collinear starts. The list's distances and energies, per Fe, are from rougher runs with fewer k-points, on the structure relaxed from parallel spins. With the two compared states relaxed and with the full k-points, this state lies 202 meV per Fe below parallel spins. The list leaves out the state without moments, which lies at +1889. In the list, the state at 0 is a metal."]}}